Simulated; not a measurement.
{"material": "amorphous SiO₂/largely crystalline HfO₂ with an oxide layer of 75% Al and 25% Sr", "family": "dipole layers between amorphous silica and largely crystalline hafnia", "design": {"dopant": "Al", "codopant": "Sr", "share": 25}, "added_cations_1e14_per_cm2": {"Al": 5.44, "Sr": 1.81}, "method": "Learned potentials made this structure. NEP89 quenched the two films, and PET-MAD relaxed them, and then, with every mass set to 25 u, melted the middle of the stack at 5000 K, held it at 3200 K for 4.5 ps, cooled it to 1400 K in 9 ps and then to 100 K, and relaxed it. r²SCAN at 500 eV (PAW, Γ point, dipole correction) then relaxed it for up to 12 steps, towards 0.12 eV/Å. Atoms tagged 0 stayed where the potentials put them, and those tagged 2 moved as one body. The undoped stacks' and crystalline oxides' values were calculated beforehand in the DFT code, with the same PAW files. A threshold shift is the vacuum step of a blank, which is the same stack with a layer of HfO₂, less this stack's.", "check_against_measurements": "This method missed its check: for six elements, differences between mean shifts were 0.32 V off, where 0.25 was allowed and predicting no change gives 0.44. That supports a large change's direction, and not its size. The other quantities are unchecked. Measured with Al alone, in other stacks: +40 mV for each 10¹⁴/cm² (Suarez-Segovia et al., IEEE Electron Device Letters), and +0.12 V for 0.56 nm of its oxide (Zheng et al., IEEE Transactions on Electron Devices, 2022). Measured with Sr alone, in other stacks: the most negative of five caps of unknown dose (Kirsch et al., Applied Physics Letters, 2008), whose shifts were 0.25 to 0.6 V in size (Sivasubramani et al., VLSI Symposium 2007).", "limits": "There is no silicon channel, gate metal or fixed charge, and the layer was put at the interface by hand. The potentials have no explicit long-range electrostatics. PET-MAD's energies favour large dipoles more than r²SCAN's do, so it probably exaggerates differences between layers. The slab's free faces can set its gap. The melt's height is fixed by an assumed volume for each oxide, which the added thickness mostly repeats.", "note": "This is one small glass. Its step scatters from glass to glass by 0.6 to 1.2 V, depending on the layer, so only the mean of many is a prediction. A state's shares are as the DFT code divides it among the atoms, and another division would give other shares.", "zero_of_the_shifts": "The blank only adds HfO₂ to HfO₂, which should shift nothing, yet its vacuum step lies 0.26 ± 0.05 V from that of the stack with no layer, for an unknown cause. So the zero of these shifts is unsure by about that much, and those from the blank were mostly more negative than the measured ones. This layer's mean shift is negative from the blank and positive from the stack with no layer, so the calculation doesn't show which way it moves a threshold.", "threshold_shift_of_all_cells_V": {"mean": -0.218, "standard_error": 0.081, "cells": 128, "mean_from_the_stack_with_no_layer": 0.046}, "r2SCAN": {"vacuum_step_hafnia_less_silica_eV": -1.147, "slab_gap_eV": 4.378, "highest_filled_state_shares": {"O": 0.94, "Si": 0.0, "Hf": 0.06, "Sr": 0.0, "Al": 0.0}, "lowest_empty_state_shares": {"O": 0.41, "Si": 0.0, "Hf": 0.58, "Sr": 0.0, "Al": 0.0}, "threshold_shift_V": -0.354, "largest_force_left_eV_per_angstrom": 0.112, "dopants": {"Al": {"effective_coordination_number": 4.07, "oxygen_bond_angstrom": 1.773, "share_of_its_oxygens_on_Si": 0.65, "share_of_its_oxygens_on_Hf": 0.3}, "Sr": {"effective_coordination_number": 5.41, "oxygen_bond_angstrom": 2.617, "share_of_its_oxygens_on_Si": 0.82, "share_of_its_oxygens_on_Hf": 0.09}}, "Si_O_Si_bridges": 39, "oxygens_on_one_Si": 18, "O_O_bonds": 0}, "structure_from_the_learned_potentials": {"cell_angstrom": [10.5, 10.5, 29.0], "elements": "O Si O O O O Si O O O Si O O O Si O O Si O Si O Si O O O Si O Si Si O Si Si O O O O Si O O O O O Si O O O O O Si Si Si Si O O O O O O O O Si O O Si Si Si O O Si O Si O O Hf O Hf Hf Hf Hf O Hf O Hf Hf O O Hf O Hf O Hf O Hf O O Hf O O O Hf O Hf O O O O O O O O O O Hf O O O O O O O O O O O Hf Hf Hf O Hf O O Hf O O O O Hf O Hf O Hf O O O Sr Al Sr O O Al O O O O O O O Al O Al Al Al O", "tags": "0101000010011010010001010111010000100011110111101101010110111110100100111122112212211212121122221111122122211221212221111222122111121211122221211111111111111111111", "positions_angstrom": [[2.121, 7.28, 5.439], [6.88, 8.713, 10.082], [10.264, 1.556, 8.174], [2.728, 8.795, 15.066], [2.691, 8.242, 7.928], [8.355, 8.876, 6.993], [4.831, 10.38, 6.322], [0.05, 10.174, 6.213], [10.106, 7.239, 11.873], [6.27, 8.581, 8.561], [0.687, 0.964, 6.95], [6.158, 9.02, 14.289], [2.714, 2.578, 12.309], [10.127, 7.461, 5.81], [0.701, 8.326, 11.288], [0.096, 8.623, 8.226], [5.405, 4.219, 6.588], [5.493, 4.527, 10.144], [1.073, 3.748, 7.778], [0.381, 2.865, 8.933], [3.674, 9.359, 5.744], [3.026, 4.816, 14.996], [3.021, 3.514, 5.916], [8.857, 1.389, 11.279], [0.8, 4.905, 5.455], [8.876, 3.397, 14.069], [7.996, 6.989, 13.38], [8.566, 7.73, 12.092], [0.868, 6.426, 6.022], [6.839, 3.638, 10.224], [1.425, 3.586, 6.203], [3.498, 0.993, 8.545], [4.831, 1.484, 5.848], [4.603, 10.494, 7.915], [5.893, 8.988, 11.36], [6.742, 6.724, 6.831], [9.913, 8.779, 6.763], [4.023, 2.496, 8.147], [3.439, 1.019, 10.151], [5.421, 5.534, 11.426], [8.252, 9.233, 16.052], [6.169, 5.282, 13.944], [6.857, 8.356, 7.075], [1.589, 2.79, 10.045], [1.761, 8.612, 12.407], [9.736, 3.572, 9.845], [0.231, 8.188, 15.579], [1.055, 6.288, 7.641], [4.983, 5.795, 12.943], [7.502, 5.981, 14.538], [1.317, 7.613, 8.531], [8.985, 10.325, 11.073], [0.813, 2.128, 5.8], [10.492, 9.707, 10.766], [2.126, 0.716, 7.693], [7.77, 7.446, 10.683], [4.156, 3.619, 10.398], [6.137, 9.443, 6.079], [8.566, 9.349, 12.352], [1.422, 7.438, 10.116], [5.331, 8.852, 12.91], [1.78, 5.858, 14.98], [8.697, 3.739, 12.492], [5.452, 5.758, 7.202], [9.588, 8.579, 16.596], [3.242, 7.932, 6.41], [4.287, 6.706, 6.595], [4.219, 10.025, 12.938], [4.372, 2.923, 6.604], [5.309, 5.519, 8.808], [3.042, 2.498, 10.769], [7.928, 9.939, 9.898], [0.755, 2.207, 19.684], [7.802, 5.825, 18.039], [2.528, 3.475, 21.54], [4.279, 4.889, 22.026], [3.974, 5.816, 18.053], [9.515, 3.258, 19.47], [4.278, 10.136, 22.04], [6.033, 6.001, 21.746], [5.945, 8.285, 19.359], [9.527, 3.471, 21.544], [0.778, 4.886, 22.026], [2.394, 8.562, 19.361], [7.858, 2.135, 19.667], [2.528, 0.749, 21.744], [9.351, 8.613, 19.518], [4.277, 8.762, 23.511], [0.765, 0.771, 18.235], [7.775, 3.514, 23.499], [4.433, 0.532, 18.058], [4.067, 0.616, 16.08], [9.529, 2.22, 23.128], [2.528, 8.723, 21.556], [4.275, 3.517, 23.497], [0.78, 10.134, 22.04], [8.629, 4.847, 14.846], [7.901, 2.374, 14.896], [0.705, 7.391, 19.581], [0.691, 5.817, 18.326], [10.015, 9.604, 17.81], [7.78, 4.887, 22.029], [0.778, 6.321, 23.557], [7.723, 9.723, 19.898], [4.279, 1.078, 23.556], [6.026, 3.476, 21.542], [6.026, 8.724, 21.556], [9.437, 7.209, 17.586], [7.807, 7.284, 19.487], [0.779, 1.077, 23.558], [0.781, 3.515, 23.497], [9.566, 1.939, 17.738], [2.529, 7.468, 23.135], [4.338, 4.569, 19.694], [7.784, 6.32, 23.56], [9.528, 0.744, 21.748], [6.031, 0.749, 21.746], [4.524, 2.051, 19.559], [0.808, 9.956, 19.922], [6.968, 3.906, 17.548], [0.653, 4.716, 19.974], [9.53, 5.999, 21.742], [9.527, 8.72, 21.555], [4.279, 6.322, 23.555], [6.222, 3.13, 19.449], [7.777, 10.134, 22.042], [6.029, 2.225, 23.127], [2.135, 0.637, 14.133], [2.681, 3.118, 19.477], [7.762, 4.701, 19.862], [3.703, 4.934, 13.471], [2.53, 2.225, 23.125], [4.318, 9.8, 19.763], [2.527, 6.001, 21.741], [3.988, 7.34, 19.456], [2.235, 7.052, 17.449], [7.794, 2.208, 16.891], [7.779, 1.075, 23.561], [9.53, 7.467, 23.135], [0.779, 8.762, 23.511], [6.03, 7.47, 23.137], [5.89, 6.424, 18.207], [7.774, 8.761, 23.513], [5.775, 9.06, 17.473], [0.798, 4.256, 12.125], [1.805, 7.451, 15.703], [4.399, 1.814, 13.968], [4.112, 5.239, 16.117], [4.65, 7.369, 13.053], [6.642, 8.598, 15.918], [2.551, 3.263, 15.091], [6.218, 1.399, 17.662], [10.442, 2.931, 14.189], [2.638, 1.641, 18.149], [2.425, 9.738, 17.71], [2.297, 4.532, 18.068], [9.58, 4.662, 17.912], [1.293, 2.034, 14.859], [7.184, 6.785, 15.926], [2.487, 10.362, 15.941], [8.372, 3.044, 10.866], [2.62, 9.601, 13.457], [1.028, 0.934, 16.218]]}, "structure_after_r2SCAN": {"cell_angstrom": [10.5, 10.5, 29.0], "elements": "O Si O O O O Si O O O Si O O O Si O O Si O Si O Si O O O Si O Si Si O Si Si O O O O Si O O O O O Si O O O O O Si Si Si Si O O O O O O O O Si O O Si Si Si O O Si O Si O O Hf O Hf Hf Hf Hf O Hf O Hf Hf O O Hf O Hf O Hf O Hf O O Hf O O O Hf O Hf O O O O O O O O O O Hf O O O O O O O O O O O Hf Hf Hf O Hf O O Hf O O O O Hf O Hf O Hf O O O Sr Al Sr O O Al O O O O O O O Al O Al Al Al O", "tags": "0101000010011010010001010111010000100011110111101101010110111110100100111122112212211212121122221111122122211221212221111222122111121211122221211111111111111111111", "positions_angstrom": [[2.121, 7.28, 5.439], [6.895, 8.851, 10.032], [10.264, 1.556, 8.174], [2.661, 9.105, 14.954], [2.691, 8.242, 7.928], [8.355, 8.876, 6.993], [4.831, 10.38, 6.322], [0.05, 10.174, 6.213], [10.092, 7.38, 11.86], [6.27, 8.581, 8.561], [0.687, 0.964, 6.95], [6.077, 9.281, 14.14], [2.673, 2.752, 12.275], [10.127, 7.461, 5.81], [0.69, 8.445, 11.24], [0.096, 8.623, 8.226], [5.405, 4.219, 6.588], [5.468, 4.566, 10.142], [1.073, 3.748, 7.778], [0.381, 2.865, 8.933], [3.674, 9.359, 5.744], [2.882, 5.149, 14.856], [3.021, 3.514, 5.916], [8.88, 1.52, 11.219], [0.8, 4.905, 5.455], [8.789, 3.662, 13.945], [7.901, 7.194, 13.294], [8.558, 7.9, 12.042], [0.868, 6.426, 6.022], [6.802, 3.669, 10.203], [1.425, 3.586, 6.203], [3.498, 0.993, 8.545], [4.831, 1.484, 5.848], [4.603, 10.494, 7.915], [5.888, 9.212, 11.255], [6.742, 6.724, 6.831], [9.913, 8.779, 6.763], [4.023, 2.496, 8.147], [3.404, 1.062, 10.151], [5.385, 5.623, 11.375], [8.12, 9.589, 15.878], [6.038, 5.524, 13.895], [6.857, 8.356, 7.075], [1.562, 2.814, 10.04], [1.747, 8.812, 12.335], [9.736, 3.653, 9.777], [0.111, 8.572, 15.378], [1.055, 6.288, 7.641], [4.893, 6.027, 12.842], [7.383, 6.221, 14.456], [1.317, 7.613, 8.531], [9.001, 10.461, 10.979], [0.813, 2.128, 5.8], [10.489, 9.808, 10.663], [2.126, 0.716, 7.693], [7.771, 7.593, 10.64], [4.141, 3.654, 10.37], [6.137, 9.443, 6.079], [8.574, 9.516, 12.268], [1.412, 7.474, 10.123], [5.262, 9.099, 12.768], [1.629, 6.183, 14.82], [8.617, 3.965, 12.366], [5.452, 5.758, 7.202], [9.475, 8.966, 16.406], [3.242, 7.932, 6.41], [4.287, 6.706, 6.595], [4.165, 10.285, 12.786], [4.372, 2.923, 6.604], [5.309, 5.519, 8.808], [3.014, 2.557, 10.751], [7.943, 10.071, 9.801], [0.594, 2.633, 19.505], [7.646, 6.23, 17.863], [2.364, 3.918, 21.347], [4.114, 5.332, 21.833], [3.809, 6.247, 17.884], [9.357, 3.674, 19.288], [4.114, 10.579, 21.846], [5.869, 6.444, 21.552], [5.791, 8.677, 19.184], [9.363, 3.914, 21.351], [0.614, 5.329, 21.833], [2.221, 8.979, 19.201], [7.686, 2.559, 19.468], [2.364, 1.192, 21.55], [9.186, 9.041, 19.322], [4.113, 9.205, 23.318], [0.613, 1.195, 18.047], [7.61, 3.957, 23.306], [4.239, 0.973, 17.922], [3.921, 0.969, 15.936], [9.365, 2.663, 22.935], [2.363, 9.166, 21.363], [4.111, 3.96, 23.304], [0.615, 10.578, 21.846], [8.518, 5.094, 14.745], [7.783, 2.643, 14.738], [0.542, 7.81, 19.41], [0.524, 6.242, 18.146], [9.903, 9.997, 17.61], [7.616, 5.33, 21.836], [0.614, 6.764, 23.364], [7.577, 10.154, 19.698], [4.115, 1.521, 23.363], [5.861, 3.92, 21.349], [5.862, 9.167, 21.363], [9.3, 7.613, 17.397], [7.662, 7.7, 19.294], [0.615, 1.52, 23.365], [0.617, 3.958, 23.304], [9.416, 2.344, 17.562], [2.365, 7.911, 22.942], [4.162, 5.002, 19.515], [7.62, 6.764, 23.366], [9.364, 1.187, 21.555], [5.866, 1.192, 21.552], [4.342, 2.493, 19.394], [0.647, 10.392, 19.734], [6.83, 4.304, 17.357], [0.499, 5.14, 19.784], [9.366, 6.442, 21.548], [9.362, 9.163, 21.361], [4.114, 6.765, 23.362], [6.051, 3.561, 19.266], [7.613, 10.577, 21.848], [5.865, 2.668, 22.933], [2.051, 0.904, 13.992], [2.5, 3.559, 19.291], [7.592, 5.116, 19.684], [3.554, 5.242, 13.327], [2.365, 2.668, 22.932], [4.167, 10.229, 19.593], [2.363, 6.444, 21.548], [3.817, 7.766, 19.279], [2.071, 7.464, 17.267], [7.628, 2.58, 16.748], [7.615, 1.518, 23.368], [9.366, 7.91, 22.942], [0.615, 9.205, 23.318], [5.866, 7.913, 22.944], [5.729, 6.808, 18.064], [7.61, 9.204, 23.32], [5.666, 9.405, 17.303], [0.774, 4.502, 11.977], [1.661, 7.787, 15.515], [4.376, 2.098, 13.896], [3.964, 5.626, 15.954], [4.596, 7.607, 12.872], [6.529, 8.923, 15.779], [2.441, 3.59, 14.951], [6.028, 1.815, 17.494], [10.359, 3.231, 14.048], [2.469, 2.094, 17.951], [2.298, 10.154, 17.564], [2.131, 4.964, 17.882], [9.426, 5.073, 17.74], [1.22, 2.334, 14.678], [7.077, 7.091, 15.803], [2.358, 10.685, 15.793], [8.368, 3.159, 10.795], [2.576, 9.878, 13.335], [0.896, 1.265, 16.035]]}, "run_times": ["melt and quench of 2 cells with the learned potential PET-MAD, 64 runs (163 atoms): 3,071 to 5,896 s each on 4 vCPUs (AMD EPYC, Intel Xeon).", "r²SCAN relaxation, 128 runs (163 atoms): 116 to 960 s each on 16 vCPUs (AMD EPYC, Intel Xeon).", "HSE06 single point, 4 runs (163 atoms): 497 to 855 s each on 16 vCPUs (AMD EPYC, Intel Xeon)."]}